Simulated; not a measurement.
{"capacitor": "A film of polar (Pca2₁) Hf₀.₅Zr₀.₅O₂ (001), 8 cation planes thick, at the polar bulk's lattice, between Zr-ended ZrN(111) electrodes", "model": "It's a periodic stack at 0 K, which starts as one domain with abrupt, coherent interfaces, though the search may move their outermost anions. One slab of the electrode joins the film's top to the next image's bottom, which shorts the capacitor. The cell's area is 79.2 Å², each plane has 6 of the film's cations, and the electrodes are strained onto it. The alloy is one ordered arrangement, with the same composition in every layer, so its gap can differ from a random alloy's. Unless a change is named, the film starts stoichiometric, with each face ending in half of a plane of O, one for each outermost cation. Polarisation is counted from the cubic fluorite's, with every O kept between its two planes of cations.", "method": "Plane-wave PAW DFT in VASP 6.6.1 at 520 eV, with 2 irreducible k-points, Gaussian smearing of 0.15 eV and no spin. For each face the learned potential PET-MAD proposed structures, from a basin-hopping search of the registry and the outermost atoms' places, at one orientation of the electrode. Where it found several low ones, they were ranked by three DFT steps each, in a film of 6 cation planes whose middle was held as in the bulk. The whole stack's atoms and its third cell vector were then relaxed in r²SCAN+rVV10, with PET-MAD proposing the steps. Every other method is a single point on that structure. A barrier is the distance from the Fermi level to the film's band edge, extrapolated to its outermost cations along the straight line of the electrostatic potential at its middle's atoms, whose slope is the field. In a polar (001) fluorite that line is fitted with a tail from each face, which falls to 31% a plane, so its field is the one that the middle would have without the faces' distortions. r²SCAN+rVV10's edges are those of a crystal that repeats the film's middle, on a Γ-centred mesh and without spin–orbit coupling. Each other method's edges are those, moved by its difference from r²SCAN+rVV10 in the bulk. r²SCAN+rVV10, PBEsol, LDA and RPBE, whose gaps are too small, are each self-consistent in the whole stack, as is TASK, whose gap is wider. The values with HSE06's edges keep r²SCAN+rVV10's potential and Fermi level in the stack. The polarisation is the Berry phase of the crystal that repeats the middle, and the displacement field adds the electrons' response to the film's field, by PBEsol's optical permittivity. A layer's offset is null where it lacks a fifth or more of the bulk's anions. A contact is a pair within 1.2 times the sum of its covalent radii, and isn't a bond where anions lie between two metals.", "known_errors": "These ideal interfaces miss our marks against measured ones, which are rough, oxidised and full of defects. Our 52 barriers with HSE06's edges are a mean of 0.6 eV (28%) off, counting three that we couldn't calculate as wholly wrong, and their changes between electrodes 0.47 eV (94%), with 71% of signs right. In GaN the Fermi level always came out too near the valence band, by up to 1.2 eV. In our own tests, HSE06 in the whole stack differed from its edges alone by a mean of 0.15 eV, and by up to 0.7 (25%). An electrode twice as thick moved two stacks' barriers by up to 0.07 eV (3%), and Quantum ESPRESSO matched VASP's PBEsol barriers to a mean of 0.01 eV (under 1%). The barriers' changes on switching also miss our mark. Eight are a mean of 0.7 eV (130%) from measured ones, which is worse than guessing no change. SrRuO₃'s screening length on BaTiO₃ is 2.1 and 3.4 times two measured ones. An electrode twice as thick moved two stacks' changes by 0.05 eV (14 and 10%). Faces of nearly the same energy can have very different barriers, and the search can miss a lower one. Between HfO₂, Hf₀.₅Zr₀.₅O₂ and ZrO₂ on one electrode, beyond the usual shift between those films, 30% of the barriers differed by over 0.25 eV (14% of their mean), and the worst by 2.5 eV, which can reverse the change on switching. So such a difference may come from the face that was found, and not from the film or electrode.", "numerical_checks": "The relaxation took 23 DFT points, and left a largest force of 0.037 eV/Å. With the faces' tails fitted, r²SCAN+rVV10's voltage across the film, as the top's barrier less the bottom's, is -0.69 V, where a plain line gives -0.69. A single point with spin kept some moments, but changed the energy by under 0.005 eV a cell, which is too little to tell whether the stack is magnetic. A finer k-mesh moves PBEsol's barriers by up to 0.017 eV (0.4% of its gap), and the voltage across the film from -0.542 to -0.558 V (by 3%).", "doubts": ["The electrode is strained by up to 6.7%.", "Some of these results are doubtful; see the notes after them."], "the_film's_bulk": {"lattice": "stress-free", "atoms_in_its_cell": 12, "that_cell's_r²SCAN+rVV10_edges_A": [5.245, 5.035, 5.057], "angles_deg": [90.0, 90.0, 90.0], "gaps_eV": {"r²SCAN+rVV10": 4.59, "PBEsol": 4.03, "LDA": 3.97, "RPBE": 4.14, "TASK": 5.33, "HSE06": 5.75}, "the_polar_phase's_r²SCAN+rVV10_polarisation_across_the_film_uC_per_cm2": 54.7, "its_PBEsol_optical_permittivity": 5.22}, "the_electrodes": {"crystal": "rock-salt ZrN", "face": "Zr-ended ZrN(111)", "r²SCAN+rVV10_bulk_a_b_c_A": [4.577, 4.577, 4.577], "principal_strains_to_fit_the_film_percent": [-6.4, -6.7], "atomic_planes": 7, "atoms_in_its_first_plane": {"Zr": 10}}, "on_switching": {"about": "The downward state is the upward one inverted. Each polarity has its own lowest interfaces, so these include any change in their bonding or registry, which a real electrode may not follow. The effective screening length is ε₀ times the barrier's change over the displacement field's, and is negative where that bonding outweighs the imperfect screening.", "either_electrode": {"electron_barrier_with_the_polarisation_pointing_away_less_towards_it_eV": {"r²SCAN+rVV10": 0.69, "PBEsol": 0.54, "LDA": 0.5, "RPBE": 0.61, "TASK": 0.97, "the_methods_agree_in_sign": "yes", "PBEsol_on_a_finer_k-mesh": 0.56}, "r²SCAN+rVV10_effective_screening_length_A": 0.068}}, "polarised_upwards": {"outcome": "It stays polar, with 85% of the bulk's polarisation across its middle.", "between_the_outermost_cation_planes_A": 17.53, "barriers_at_the_bottom_and_top_eV": {"HSE06's edges on r²SCAN+rVV10's line-up": {"for_electrons": [1.28, 0.59], "for_holes": [4.46, 5.15]}, "r²SCAN+rVV10": {"for_electrons": [0.86, 0.17], "for_holes": [3.72, 4.42]}, "PBEsol": {"for_electrons": [0.72, 0.18], "for_holes": [3.29, 3.84]}, "LDA": {"for_electrons": [0.68, 0.18], "for_holes": [3.28, 3.78]}, "RPBE": {"for_electrons": [0.75, 0.14], "for_holes": [3.38, 3.98]}, "TASK": {"for_electrons": [1.04, 0.07], "for_holes": [4.28, 5.25]}, "PBEsol_on_a_finer_k-mesh": {"for_electrons": [0.74, 0.18], "for_holes": [3.28, 3.83]}}, "upward_field_in_the_film_MV_per_cm": {"r²SCAN+rVV10": -4.0, "PBEsol": -3.1, "LDA": -2.9, "RPBE": -3.5, "TASK": -5.5}, "r²SCAN+rVV10_in_the_middle": {"upward_polarisation_of_its_structure_at_no_field_uC_per_cm2": 46.7, "upward_displacement_field_uC_per_cm2": 44.9, "strain_across_the_film_percent": 0.2}, "r²SCAN+rVV10_cation_planes_from_the_bottom": {"height_A": [0.0, 2.49, 5.03, 7.57, 10.1, 12.64, 15.19, 17.53], "cations'_offset_above_their_layer's_anions_A": [null, 0.24, 0.25, 0.25, 0.25, 0.24, 0.23, null], "that_offset_in_the_bulk_A": [0.29, 0.29, 0.29, 0.29, 0.29, 0.29, 0.29, 0.29], "states_at_the_Fermi_level_per_eV_and_cation": [0.13, 0.012, 0.0013, 0.0014, 0.0074, 0.069, 0.13, 0.32], "nearest_phase_of_each_pair_of_neighbouring_layers": ["polar upwards", "polar upwards", "polar upwards", "polar upwards", "polar upwards", "polar upwards", "polar upwards, but distorted"], "cations'_mean_Bader_charge_e": [2.21, 2.67, 2.67, 2.67, 2.67, 2.66, 2.63, 1.87]}, "r²SCAN+rVV10_interfaces": {"bottom": {"outermost_cations_to_the_electrode's_first_plane_A": 2.92, "that_plane's_buckling_A": 0.19, "outermost_non-metals'_heights_beyond_those_cations_A": {"O": [1.39, 1.39, 1.42, 1.49, 1.51, 1.59]}, "contacts_from_the_film_to_the_electrode": [{"pair": "O–Zr", "per_nm2": 22.7, "shortest_and_mean_A": [2.2, 2.28]}, {"pair": "Hf–Zr", "per_nm2": 12.6, "shortest_and_mean_A": [3.08, 3.53]}, {"pair": "Zr–Zr", "per_nm2": 11.4, "shortest_and_mean_A": [3.08, 3.49]}], "Bader_charge_of_the_electrode's_nearer_half_e_per_nm2": 5.95, "outermost_non-metals'_mean_Bader_charges_e": {"O": -1.4}, "search": "PET-MAD relaxed 192 structures, and DFT tried 4. In J/m² over the chosen one they had 0.02, 0.00, 0.01, 0.12 in r²SCAN+rVV10, roughly, and -0.00, 0.00, 0.02, 0.06 on PET-MAD."}, "top": {"outermost_cations_to_the_electrode's_first_plane_A": 2.73, "that_plane's_buckling_A": 0.3, "outermost_non-metals'_heights_beyond_those_cations_A": {"O": [1.16, 1.17, 1.18, 1.2, 1.28, 1.4]}, "contacts_from_the_film_to_the_electrode": [{"pair": "O–Zr", "per_nm2": 22.7, "shortest_and_mean_A": [2.19, 2.3]}, {"pair": "Zr–Zr", "per_nm2": 12.6, "shortest_and_mean_A": [3.01, 3.3]}, {"pair": "Hf–Zr", "per_nm2": 15.1, "shortest_and_mean_A": [3.02, 3.56]}], "the_film_is_reconstructed_here": "Its atoms under the outermost cations lie up to 0.8 Å from the bulk's sites.", "Bader_charge_of_the_electrode's_nearer_half_e_per_nm2": 5.59, "outermost_non-metals'_mean_Bader_charges_e": {"O": -1.4}, "search": "PET-MAD relaxed 192 structures, and DFT tried 4. In J/m² over the chosen one they had 0.00, 0.05, 0.02, 0.03 in r²SCAN+rVV10, roughly, and 0.00, 0.01, 0.04, 0.04 on PET-MAD."}}, "r²SCAN+rVV10_structure": {"formula": "O96Hf24Zr64N30", "cell_A": [[5.245, 0.0, 0.0], [0.005, 15.105, 0.0], [-1.311, -5.276, 31.517]], "only_these_atoms_are_printed": "those from 0.7 Å inside the outermost cations' planes to 3.7 Å outside", "atoms_x_y_z_A": "Zr 4.38 11.10 -2.98; Zr 1.73 12.60 -2.98; Zr 1.66 6.62 -2.97; Zr 4.29 5.08 -2.97; Zr 1.78 9.60 -2.95; Zr 4.36 8.09 -2.93; Zr 4.37 14.11 -2.92; Zr 1.72 3.59 -2.89; Zr 1.72 0.53 -2.84; Zr 4.34 2.08 -2.80; O 3.46 12.57 -1.59; O 0.91 11.08 -1.51; O 3.59 9.56 -1.49; O 0.86 8.28 -1.42; O 3.50 3.73 -1.39; O 0.90 13.94 -1.39; Zr 2.40 7.52 -0.05; Hf 5.07 9.93 -0.05; Zr 2.43 2.47 -0.01; Hf 5.01 4.88 0.01; Hf 5.04 15.04 0.05; Zr 2.25 12.53 0.05; Hf 5.20 7.41 17.37; Hf 4.77 2.46 17.52; Hf 4.76 12.41 17.55; Zr 2.17 0.26 17.57; Zr 2.29 4.73 17.58; Zr 2.23 10.20 17.58; O 3.95 10.51 18.69; O 4.03 4.41 18.70; O 1.22 11.84 18.71; O 1.14 6.10 18.73; O 1.17 8.80 18.81; O 3.92 7.39 18.93; Zr 3.00 2.84 20.09; Zr 0.39 4.38 20.19; Zr 0.38 10.40 20.24; Zr 3.03 11.91 20.24; Zr 0.43 1.29 20.26; Zr 3.04 5.88 20.27; Zr 3.03 8.89 20.28; Zr 0.49 13.38 20.31; Zr 0.41 7.40 20.36; Zr 3.11 14.89 20.39"}}, "notes_on_the_results": {"doubts": ["In this stack, in r²SCAN+rVV10 a band edge at a face is within 0.3 eV of the Fermi level or past it, so carriers may spill into the film and screen it more than they would with the true gap.", "In this stack, the top face's electron barrier hardly rises from PBEsol to r²SCAN+rVV10, though the gap does, so electrons in the film probably pin it, and its value with HSE06's edges may be too high."]}, "run_times": ["r²SCAN+rVV10 relaxation of the film's bulk crystal in VASP (12 atoms): 974 s on 32 vCPUs (AMD EPYC).", "r²SCAN+rVV10, PBEsol, LDA, RPBE, TASK band edges of the film's bulk crystal in VASP (12 atoms): 110 s on 32 vCPUs (AMD EPYC).", "HSE06 band edges of the film's bulk crystal in VASP (12 atoms): 2,856 s on 32 vCPUs (AMD EPYC).", "r²SCAN+rVV10 Berry phases and PBEsol optical permittivity of the film's bulk crystal in VASP (12 atoms): 1,084 s on 32 vCPUs (AMD EPYC).", "r²SCAN+rVV10 relaxation of an electrode's bulk crystal in VASP (8 atoms): 993 s on 16 vCPUs (AMD EPYC).", "search for an interface's structure with the learned potential PET-MAD, 2 runs (142 atoms): 737 to 979 s each on 32 vCPUs (AMD EPYC).", "first relaxation of a capacitor with the learned potential PET-MAD, 8 runs (178 to 214 atoms): 15 to 32 s each on 8 vCPUs (AMD EPYC, Intel Xeon).", "r²SCAN+rVV10 relaxation of a capacitor in VASP, with steps from PET-MAD, 10 runs (178 to 214 atoms): 1,860 to 6,668 s each on 32 vCPUs (AMD EPYC, Intel Xeon).", "r²SCAN+rVV10 single point of a capacitor in VASP, with Bader charges by critic2 (214 atoms): 2,164 s on 32 vCPUs (AMD EPYC).", "PBEsol, LDA, RPBE single points of a capacitor in VASP (214 atoms): 1,759 s on 32 vCPUs (AMD EPYC).", "PBEsol single point of a capacitor in VASP (214 atoms): 1,349 s on 32 vCPUs (Intel Xeon).", "r²SCAN+rVV10 single point of a capacitor with spin in VASP (214 atoms): 4,432 s on 32 vCPUs (AMD EPYC).", "TASK single point of a capacitor in VASP (214 atoms): 2,234 s on 32 vCPUs (AMD EPYC).", "r²SCAN+rVV10 band edges and Berry phase of a crystal that repeats the film's middle in VASP (12 atoms): 100 s on 32 vCPUs (AMD EPYC)."]}